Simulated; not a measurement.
{"formula": "Sc2Ni6Ga", "space_group": "C2/m", "property": "relaxed structure and formation energy", "method": {"name": "r²SCAN", "program": "dft", "known_error": "On alloys and other crystals with few anions or none in our tests, it missed measured formation enthalpies by 0.05 eV per atom and volumes by 1.5% on average. Its competing phases and elements may have used any of our builds. Put on one zero, their energies agreed within 0.13 meV per atom in nine of ten, but about one magnetic run in fifty ended in another state."}, "notes": ["A learned potential took the relaxation's first steps, and DFT finished it. No distortion of lower symmetry was looked for, except any that an order of spins or orbitals brings, so the crystal may be unstable against one.", "The hull is built from a list of measured and predicted phases of these elements, in the same method. Most of those were relaxed by a learned potential and then loosely by DFT, which in a few left the potential's cell as it was.", "In our tests the cohesive energies of 22 transition metals missed by 0.4 eV per atom on average, and a compound carries its elements' errors in proportion.", "The states at the Fermi level are averaged over about 0.1 eV.", "A label such as Ni1 counts that element's sites, in the structure's order.", "The formation energy is relative to hcp Sc (ferromagnetic in r²SCAN, unlike the real metal; the moments lower that metal by about 40 meV per Sc atom), ferromagnetic fcc Ni and α-Ga.", "Our list of phases has no other structure of this formula, so none was compared."], "structure": {"cell": {"a": 8.546, "b": 5.051, "c": 5.658, "beta": 102.99}, "sites": [["Sc", "4i", 0.3529, 0, 0.151], ["Ni", "4i", 0.1223, 0, 0.6743], ["Ni", "8j", 0.1322, 0.2644, 0.3329], ["Ga", "2a", 0, 0, 0]], "relaxed_in": "r²SCAN", "before_relaxation": {"source": "a calculated one from the Alexandria database", "space_group": "C2/m", "cell": {"a": 8.64, "b": 5.116, "c": 5.707, "beta": 103.19}, "sites": [["Sc", "4i", 0.3524, 0, 0.15], ["Ni", "4i", 0.124, 0, 0.6774], ["Ni", "8j", 0.1311, 0.2647, 0.3332], ["Ga", "2a", 0, 0, 0]]}}, "values": {"formation_energy_eV_per_atom": -0.411, "energy_above_hull_meV_per_atom": 50, "cohesive_energy_eV_per_atom": 4.72, "band_gap_eV": 0.0, "states_at_fermi_level_per_eV_per_atom": 0.62, "unenhanced_sommerfeld_coefficient_mJ_per_K2_per_mol_of_atoms": 1.45, "density_g_per_cm3": 7.14, "volume_Å3_per_atom": 13.22, "magnetic_order": "none", "dimensions_of_bonding": 3, "is_polar": false, "nearest_neighbours_Å": {"Ni–Ga": 2.31, "Ni–Ni": 2.37, "Sc–Ni": 2.66}, "neighbours": {"Sc": "11 Ni at 2.66 to 3.13 Å, 3 Ga (1 at 2.94 and 2 at 3.03 Å) and 3 Sc (2 at 3.32 and 1 at 3.34 Å)", "Ni1": "1 Ga at 2.31 Å, 7 Ni at 2.37 to 2.54 Å and 3 Sc (2 at 2.70 and 1 at 2.96 Å)", "Ni2": "6 Ni at 2.37 to 2.67 Å, 1 Ga at 2.38 Å and 4 Sc at 2.66 to 3.13 Å", "Ga": "6 Ni (2 at 2.31 and 4 at 2.38 Å) and 6 Sc (2 at 2.94 and 4 at 3.03 Å) [icosahedron]"}, "lowest_mixture_of_other_formulas": [{"formula": "ScNi3", "space_group": "R-3m", "share_of_atoms": 0.494, "formation_energy_eV_per_atom": -0.401, "structure_is_by_analogy": true}, {"formula": "Sc6Ni16Ga7", "space_group": "Fm-3m", "share_of_atoms": 0.358, "formation_energy_eV_per_atom": -0.554, "structure_is_by_analogy": true}, {"formula": "ScNi4Ga", "space_group": "Cmmm", "share_of_atoms": 0.148, "formation_energy_eV_per_atom": -0.434, "structure_is_by_analogy": true}], "energy_above_that_mixture_meV_per_atom": 50}, "notes_on_the_results": {"notes": ["The relaxed crystal is itself among the listed phases, one from Alexandria.", "No lower state came from starting with parallel or opposed spins."]}, "run_times": {"relaxation_and_ground_state": ["The learned potential PET-OMat, first guess at the structure, which DFT may not use (9 atoms): 10 s on 4 vCPUs (AMD EPYC).", "r²SCAN single point, 2 runs (9 atoms): 10 s (288 k-points, light settings) and 15 s (72 k-points, spin-polarised) on 4 vCPUs (AMD EPYC).", "r²SCAN single point, 10 runs: from 8 s to 21 s (both of those: 9 atoms, 288 k-points, spin-polarised, light settings) on 16 vCPUs (AMD EPYC), summing to 2.2 min.", "r²SCAN relaxation (9 atoms, 360 k-points, 6 steps): 16 s on 16 vCPUs (AMD EPYC).", "r²SCAN single point with band energies (9 atoms, 384 k-points, bands at 490 k-points): 20 s on 16 vCPUs (AMD EPYC).", "Together these used 47 vCPU-minutes."]}}